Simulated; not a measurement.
{"material": "amorphous SiO₂/largely crystalline HfO₂ with an oxide layer of 75% P and 25% Al", "family": "dipole layers between amorphous silica and largely crystalline hafnia", "design": {"dopant": "P", "codopant": "Al", "share": 25}, "added_cations_1e14_per_cm2": {"Al": 1.81, "P": 5.44}, "method": "Learned potentials made this structure. NEP89 quenched the two films, and PET-MAD relaxed them, and then, with every mass set to 25 u, melted the middle of the stack at 5000 K, held it at 3200 K for 4.5 ps, cooled it to 1400 K in 9 ps and then to 100 K, and relaxed it. r²SCAN at 500 eV (PAW, Γ point, dipole correction) then relaxed it for up to 12 steps, towards 0.12 eV/Å. Atoms tagged 0 stayed where the potentials put them, and those tagged 2 moved as one body. The undoped stacks' and crystalline oxides' values were calculated beforehand in the DFT code, with the same PAW files. A threshold shift is the vacuum step of a blank, which is the same stack with a layer of HfO₂, less this stack's. In trials with P alone, no chain of bonds joined the silica to the hafnia in 3 of 16 cells. The shift of such a cell is that of two separate faces with the oxide between them, and not of a bonded gate stack.", "check_against_measurements": "This method missed its check: for six elements, differences between mean shifts were 0.32 V off, where 0.25 was allowed and predicting no change gives 0.44. That supports a large change's direction, and not its size. The other quantities are unchecked. Measured with Al alone, in other stacks: +40 mV for each 10¹⁴/cm² (Suarez-Segovia et al., IEEE Electron Device Letters), and +0.12 V for 0.56 nm of its oxide (Zheng et al., IEEE Transactions on Electron Devices, 2022). No measured shift was compared for P.", "limits": "There is no silicon channel, gate metal or fixed charge, and the layer was put at the interface by hand. The potentials have no explicit long-range electrostatics. PET-MAD's energies favour large dipoles more than r²SCAN's do, so it probably exaggerates differences between layers. The slab's free faces can set its gap. The melt's height is fixed by an assumed volume for each oxide, which the added thickness mostly repeats.", "note": "This is one small glass. Its step scatters from glass to glass by 0.6 to 1.2 V, depending on the layer, so only the mean of many is a prediction. A state's shares are as the DFT code divides it among the atoms, and another division would give other shares.", "zero_of_the_shifts": "The blank only adds HfO₂ to HfO₂, which should shift nothing, yet its vacuum step lies 0.26 ± 0.05 V from that of the stack with no layer, for an unknown cause. So the zero of these shifts is unsure by about that much, and those from the blank were mostly more negative than the measured ones.", "threshold_shift_of_all_cells_V": {"mean": -0.291, "standard_error": 0.093, "cells": 126, "mean_from_the_stack_with_no_layer": -0.027}, "r2SCAN": {"vacuum_step_hafnia_less_silica_eV": -0.7, "slab_gap_eV": 4.318, "highest_filled_state_shares": {"Si": 0.0, "O": 0.95, "Hf": 0.05, "P": 0.0, "Al": 0.0}, "lowest_empty_state_shares": {"Si": 0.0, "O": 0.37, "Hf": 0.6, "P": 0.02, "Al": 0.01}, "threshold_shift_V": -0.901, "largest_force_left_eV_per_angstrom": 0.091, "dopants": {"Al": {"effective_coordination_number": 4.36, "oxygen_bond_angstrom": 1.821, "share_of_its_oxygens_on_Si": 0.14, "share_of_its_oxygens_on_Hf": 0.57}, "P": {"effective_coordination_number": 3.96, "oxygen_bond_angstrom": 1.538, "share_of_its_oxygens_on_Si": 0.04, "share_of_its_oxygens_on_Hf": 0.83}}, "Si_O_Si_bridges": 47, "oxygens_on_one_Si": 2, "O_O_bonds": 0}, "structure_from_the_learned_potentials": {"cell_angstrom": [10.5, 10.5, 30.0], "elements": "Si Si Si Si O Si O O O O O O O O Si O Si O O O O Si Si O Si O Si Si O Si O Si O O Si O O Si Si O Si O O O Si O Si O O O O O O O O Si O O O Si O O O O O O Si O O O Si O O O O Hf Hf Hf O O Hf O Hf O Hf O O Hf O O Hf Hf O O Hf Hf O O Hf Hf O O O O Hf O O Hf O Hf O O Hf O O O O O O O Hf O O O O Hf Hf O O O O O Hf Hf O O O O O O O O Hf Hf O O O P P P O O P O O O O Al P O O O O O Al O P O O O", "tags": "10110101010010101001100110010000001010010001110011011111001011010101111012222222211112211112212111111122111221212121221211121121221112221212222211111111111111111111111111", "positions_angstrom": [[5.535, 9.845, 12.707], [0.029, 0.477, 6.294], [4.436, 1.172, 10.936], [1.476, 1.031, 9.974], [0.359, 4.674, 5.655], [9.444, 2.519, 11.097], [9.82, 3.483, 7.677], [8.74, 1.202, 11.787], [0.684, 6.24, 7.865], [6.943, 9.651, 11.934], [0.181, 1.954, 5.643], [3.672, 9.9, 7.946], [10.338, 7.568, 10.097], [10.15, 7.222, 5.666], [4.604, 3.857, 9.609], [7.643, 7.976, 5.744], [10.323, 6.166, 9.235], [6.54, 6.491, 7.542], [8.519, 3.264, 5.374], [5.039, 10.456, 10.033], [1.507, 8.388, 12.185], [5.299, 6.483, 8.554], [2.772, 0.63, 7.345], [4.441, 4.845, 13.08], [8.412, 10.122, 11.448], [7.267, 3.893, 7.596], [9.726, 9.904, 8.815], [3.261, 5.049, 11.99], [4.418, 3.445, 8.046], [9.18, 8.419, 6.171], [9.658, 9.838, 5.495], [4.358, 3.107, 6.475], [4.987, 6.878, 5.463], [2.139, 1.494, 8.573], [0.312, 4.967, 11.894], [1.559, 10.446, 6.503], [4.303, 8.825, 12.425], [0.732, 6.16, 6.235], [6.57, 6.749, 5.954], [5.263, 7.981, 9.171], [3.713, 6.039, 6.126], [9.44, 8.628, 7.79], [3.912, 6.239, 7.73], [5.143, 2.513, 10.363], [4.272, 9.249, 9.284], [3.299, 6.598, 11.546], [8.556, 4.02, 8.551], [9.779, 0.637, 7.739], [4.989, 0.853, 12.44], [10.24, 6.421, 12.415], [2.232, 6.563, 5.733], [0.398, 2.081, 10.528], [5.491, 5.243, 9.598], [9.479, 9.066, 12.105], [8.495, 3.119, 9.907], [0.021, 7.88, 11.711], [7.074, 5.351, 5.303], [8.817, 5.601, 8.874], [9.768, 3.734, 12.151], [9.993, 3.36, 6.066], [0.493, 5.1, 10.271], [2.794, 1.045, 10.963], [3.708, 4.437, 5.778], [0.622, 10.143, 9.687], [3.584, 1.677, 6.386], [1.767, 4.696, 12.571], [7.146, 3.866, 5.972], [3.359, 4.214, 10.589], [3.004, 8.766, 10.148], [8.484, 9.986, 9.832], [3.026, 8.161, 11.64], [5.812, 2.971, 5.742], [8.059, 4.046, 17.644], [0.709, 6.617, 24.644], [7.712, 6.617, 24.637], [4.212, 10.498, 23.166], [5.961, 2.663, 24.267], [7.711, 0.0, 23.168], [5.961, 4.133, 22.874], [9.464, 6.662, 22.681], [9.46, 2.662, 24.273], [5.1, 0.968, 15.494], [4.33, 2.348, 16.799], [4.417, 7.853, 19.648], [9.341, 0.182, 16.882], [5.963, 6.661, 22.681], [9.462, 4.134, 22.883], [0.306, 4.304, 19.309], [2.518, 9.624, 19.273], [4.221, 2.465, 20.828], [7.913, 6.049, 17.352], [7.712, 5.248, 23.164], [7.707, 3.81, 24.694], [0.283, 5.291, 21.071], [0.712, 5.25, 23.169], [5.946, 6.607, 20.514], [1.858, 2.827, 19.789], [6.2, 5.93, 18.557], [3.439, 4.08, 19.94], [2.608, 0.969, 20.386], [2.332, 1.933, 16.564], [4.463, 5.396, 21.027], [2.458, 1.414, 22.684], [2.46, 9.386, 22.883], [9.494, 1.114, 20.403], [0.747, 0.39, 21.009], [10.4, 1.565, 15.862], [0.709, 0.0, 23.169], [5.963, 1.41, 22.684], [4.367, 9.465, 18.378], [2.458, 6.664, 22.686], [0.512, 7.995, 20.665], [4.211, 5.249, 23.165], [7.679, 8.116, 20.281], [4.213, 6.615, 24.639], [4.266, 1.016, 18.549], [9.46, 9.385, 22.878], [4.212, 3.808, 24.692], [4.311, 10.456, 21.03], [5.962, 9.382, 22.877], [5.822, 1.238, 20.559], [6.776, 2.75, 19.497], [7.655, 5.656, 21.059], [0.711, 1.368, 24.644], [9.403, 5.837, 18.856], [9.446, 6.75, 20.675], [2.461, 2.662, 24.27], [4.389, 3.888, 18.253], [7.71, 9.059, 24.694], [0.708, 9.06, 24.695], [2.119, 5.544, 19.38], [1.58, 7.153, 15.716], [2.103, 7.62, 19.692], [2.46, 7.913, 24.271], [4.212, 9.057, 24.693], [0.712, 3.81, 24.697], [7.748, 8.124, 17.799], [7.712, 1.367, 24.643], [4.405, 4.137, 15.825], [4.21, 1.366, 24.638], [2.461, 4.135, 22.88], [9.461, 1.413, 22.687], [5.962, 7.911, 24.267], [9.46, 7.911, 24.267], [3.887, 6.942, 14.854], [10.388, 9.039, 16.274], [0.562, 3.485, 17.398], [7.68, 9.03, 19.034], [7.406, 2.743, 18.099], [6.082, 10.296, 15.612], [5.637, 9.372, 16.714], [9.684, 6.661, 16.336], [0.869, 2.05, 16.993], [0.902, 7.585, 18.028], [8.463, 1.622, 18.118], [6.356, 2.411, 17.068], [3.59, 6.369, 17.225], [5.02, 5.268, 17.278], [3.138, 7.335, 16.124], [6.249, 5.805, 15.962], [8.985, 9.868, 18.953], [7.586, 0.136, 15.829], [5.981, 9.552, 14.259], [6.409, 9.913, 19.11], [4.855, 5.392, 14.672], [0.493, 1.001, 18.095], [0.336, 7.613, 16.627], [3.222, 8.73, 16.71], [9.624, 2.984, 20.121], [7.698, 0.504, 21.071]]}, "structure_after_r2SCAN": {"cell_angstrom": [10.5, 10.5, 30.0], "elements": "Si Si Si Si O Si O O O O O O O O Si O Si O O O O Si Si O Si O Si Si O Si O Si O O Si O O Si Si O Si O O O Si O Si O O O O O O O O Si O O O Si O O O O O O Si O O O Si O O O O Hf Hf Hf O O Hf O Hf O Hf O O Hf O O Hf Hf O O Hf Hf O O Hf Hf O O O O Hf O O Hf O Hf O O Hf O O O O O O O Hf O O O O Hf Hf O O O O O Hf Hf O O O O O O O O Hf Hf O O O P P P O O P O O O O Al P O O O O O Al O P O O O", "tags": "10110101010010101001100110010000001010010001110011011111001011010101111012222222211112211112212111111122111221212121221211121121221112221212222211111111111111111111111111", "positions_angstrom": [[5.396, 9.802, 12.683], [0.029, 0.477, 6.294], [4.362, 1.17, 10.952], [1.434, 1.048, 9.964], [0.359, 4.674, 5.655], [9.373, 2.495, 11.084], [9.82, 3.483, 7.677], [8.677, 1.179, 11.77], [0.684, 6.24, 7.865], [6.869, 9.666, 12.005], [0.181, 1.954, 5.643], [3.672, 9.9, 7.946], [10.304, 7.568, 10.081], [10.15, 7.222, 5.666], [4.562, 3.856, 9.607], [7.643, 7.976, 5.744], [10.314, 6.168, 9.226], [6.54, 6.491, 7.542], [8.519, 3.264, 5.374], [4.957, 10.433, 10.07], [1.42, 8.392, 12.149], [5.299, 6.483, 8.554], [2.772, 0.63, 7.345], [4.23, 4.759, 13.053], [8.332, 10.103, 11.446], [7.267, 3.893, 7.596], [9.726, 9.904, 8.815], [3.103, 4.995, 11.932], [4.418, 3.445, 8.046], [9.18, 8.419, 6.171], [9.658, 9.838, 5.495], [4.358, 3.107, 6.475], [4.987, 6.878, 5.463], [2.139, 1.494, 8.573], [0.196, 4.947, 11.875], [1.559, 10.446, 6.503], [4.209, 8.77, 12.284], [0.732, 6.16, 6.235], [6.57, 6.749, 5.954], [5.25, 7.979, 9.179], [3.713, 6.039, 6.126], [9.44, 8.628, 7.79], [3.912, 6.239, 7.73], [5.074, 2.51, 10.382], [4.226, 9.224, 9.286], [3.128, 6.542, 11.495], [8.556, 4.02, 8.551], [9.779, 0.637, 7.739], [4.884, 0.828, 12.456], [10.148, 6.407, 12.393], [2.232, 6.563, 5.733], [0.336, 2.082, 10.511], [5.46, 5.239, 9.607], [9.384, 9.031, 12.096], [8.444, 3.097, 9.883], [-0.06, 7.866, 11.699], [7.074, 5.351, 5.303], [8.817, 5.601, 8.874], [9.65, 3.722, 12.132], [9.993, 3.36, 6.066], [0.442, 5.088, 10.265], [2.723, 1.048, 10.977], [3.708, 4.437, 5.778], [0.605, 10.147, 9.688], [3.584, 1.677, 6.386], [1.633, 4.617, 12.539], [7.146, 3.866, 5.972], [3.263, 4.196, 10.517], [2.916, 8.696, 10.059], [8.463, 9.97, 9.826], [2.911, 8.113, 11.562], [5.812, 2.971, 5.742], [7.28, 3.806, 17.725], [-0.203, 6.379, 24.653], [6.8, 6.379, 24.646], [3.3, 10.26, 23.175], [5.049, 2.425, 24.276], [6.8, -0.238, 23.177], [5.05, 3.895, 22.883], [8.552, 6.424, 22.69], [8.549, 2.424, 24.282], [4.359, 0.712, 15.482], [3.545, 2.115, 16.77], [3.564, 7.624, 19.611], [8.592, -0.054, 16.969], [5.051, 6.423, 22.69], [8.55, 3.896, 22.891], [-0.575, 4.07, 19.336], [1.669, 9.395, 19.239], [3.316, 2.221, 20.806], [7.101, 5.811, 17.384], [6.8, 5.01, 23.172], [6.796, 3.572, 24.703], [-0.615, 5.058, 21.087], [-0.2, 5.012, 23.178], [5.064, 6.365, 20.52], [0.969, 2.612, 19.821], [5.358, 5.664, 18.58], [2.566, 3.846, 19.923], [1.683, 0.73, 20.38], [1.53, 1.753, 16.56], [3.578, 5.157, 21.024], [1.546, 1.176, 22.693], [1.548, 9.148, 22.892], [8.574, 0.902, 20.454], [-0.164, 0.157, 21.012], [9.595, 1.334, 15.902], [-0.202, -0.238, 23.178], [5.051, 1.172, 22.692], [3.516, 9.23, 18.332], [1.546, 6.426, 22.694], [-0.341, 7.758, 20.656], [3.3, 5.011, 23.174], [6.795, 7.895, 20.299], [3.301, 6.377, 24.648], [3.471, 0.774, 18.489], [8.549, 9.147, 22.886], [3.3, 3.57, 24.701], [3.402, 10.225, 21.026], [5.05, 9.144, 22.886], [4.912, 1.001, 20.56], [5.915, 2.51, 19.524], [6.769, 5.436, 21.069], [-0.201, 1.13, 24.653], [8.562, 5.649, 18.876], [8.572, 6.535, 20.695], [1.549, 2.424, 24.278], [3.52, 3.639, 18.238], [6.798, 8.821, 24.703], [-0.204, 8.822, 24.704], [1.237, 5.311, 19.393], [0.759, 6.896, 15.683], [1.239, 7.386, 19.671], [1.548, 7.675, 24.28], [3.3, 8.819, 24.702], [-0.2, 3.572, 24.706], [6.907, 7.871, 17.824], [6.8, 1.129, 24.652], [3.657, 3.914, 15.792], [3.299, 1.128, 24.647], [1.55, 3.897, 22.889], [8.549, 1.175, 22.696], [5.05, 7.673, 24.276], [8.548, 7.673, 24.276], [3.103, 6.675, 14.85], [9.566, 8.791, 16.253], [-0.264, 3.274, 17.409], [6.823, 8.793, 19.042], [6.593, 2.51, 18.149], [5.369, 10.073, 15.652], [4.82, 9.073, 16.632], [8.86, 6.405, 16.312], [0.073, 1.85, 17.005], [0.069, 7.336, 17.997], [7.649, 1.385, 18.206], [5.563, 2.225, 17.083], [2.75, 6.105, 17.215], [4.196, 5.017, 17.298], [2.319, 7.064, 16.103], [5.488, 5.589, 16.011], [8.146, 9.612, 18.991], [6.817, -0.042, 16.047], [5.579, 9.426, 14.258], [5.557, 9.677, 19.066], [4.23, 5.2, 14.721], [-0.26, 0.8, 18.129], [-0.49, 7.36, 16.596], [2.39, 8.468, 16.676], [8.754, 2.761, 20.168], [6.78, 0.252, 21.081]]}, "run_times": ["melt and quench of 2 cells with the learned potential PET-MAD, 64 runs (170 atoms): 2,314 to 6,516 s each on 4 vCPUs (AMD EPYC, Intel Xeon).", "r²SCAN relaxation, 128 runs (170 atoms): 113 to 1,440 s each on 16 vCPUs (AMD EPYC, Intel Xeon).", "HSE06 single point, 3 runs (170 atoms): 576 to 967 s each on 16 vCPUs (AMD EPYC, Intel Xeon)."]}